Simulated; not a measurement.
{"formula": "Ti2Pd2AlSb", "space_group": "I-42d", "property": "point defect", "of": {"defect": "Se on Sb's site"}, "method": {"name": "r²SCAN supercell at one k-point, searched from several starting structures in PBEsol, corrected for its size, and set against HSE06's band edges", "program": "VASP 6.6.1, with our DFT code for the band edges and the permittivity, and pydefect 0.10.1 for the correction"}, "notes": ["Charges from +1 to −1 were calculated, in a supercell of 60 atoms whose images lie 11.4 Å apart. There, at one mean-value k-point, away from Γ, VASP relaxed ten defect structures with PBEsol, and then, with r²SCAN, the best at each charge that the defect held. A relaxation stops, often at its first step in the second functional, once it is predicted to gain under 4 meV more in the first or 8 meV in the second, and that gain is counted. One that runs out of steps may have up to 50 meV left. The size correction (after Kumagai and Oba) uses a static permittivity of 27 to 28 by axis.", "Only the nearest neighbours are listed, so longer bonds may be left out.", "The remaining notes are on the crystal's structure and ground state.", "In an intermetallic compound, boride, carbide or silicide of a transition metal, the gap in r²SCAN can be too wide as well as too narrow."], "caution": "Some of these results are doubtful; see the notes after them.", "values": {"host_band_gap_eV": 0.86, "stable_charges": [1, 0], "further_charges_may_be_stable": true, "transition_levels": [{"charges": "+1/0", "above_valence_band_eV": 0.85, "below_conduction_band_eV": 0.02, "kind": "shallow donor"}], "formation_energy_with_fermi_level_at_valence_band_top_eV": {"+1": 1.13, "0": 1.98}, "formation_energy_with_fermi_level_in_mid_gap_eV": 1.56, "growth_for_these_energies": {"favours_the_defect": "most", "chemical_potentials_from_elements_at_0_K_eV": {"Se": -2.04, "Sb": -0.69}, "in_equilibrium_with": ["the phases into which the crystal would decompose, in its place", "solid PdAl from the Materials Project", "solid Pd₂TiAl from the Materials Project", "solid Ti₁₀PdSb₅ (structure by analogy)", "solid Ti₃Pd₄Sb₄ from OQMD", "solid TiSe (structure by analogy)"]}}, "structure": {"cell": {"a": 6.075, "c": 12.145}, "sites": [["Ti", "8c", 0, 0, 0.2448], ["Pd", "8d", 0.2383, 0.25, 0.125], ["Al", "4a", 0, 0, 0], ["Sb", "4b", 0, 0, 0.5]], "relaxed_in": "r²SCAN", "starting_structure": "a calculated one from the Open Quantum Materials Database"}, "ground_state": {"method": "r²SCAN", "program": "our DFT code", "energy_above_hull_meV_per_atom": 59, "magnetic_order": "none"}, "notes_on_the_results": {"notes": ["Aligned by the mean electrostatic potential, HSE06's valence-band top lies 0.18 eV below r²SCAN's, and its conduction-band bottom level with r²SCAN's, whose gap is 0.68 eV with the supercell's settings. These values leave out spin–orbit coupling, which narrows the ground state's gap by 0.03 eV. Unless it is said below, a deep level stays put while those edges move, so its depth changes by that edge's shift.", "The level (+1/0) is shallow: no deeper state of its electron was found by a search that began in PBEsol, and a hydrogen-like model with a calculated band mass of 0.97 free-electron masses binds it by roughly 0.018 eV.", "At a charge of +1, it has 4 Pd at 2.63 Å and 6 Ti at 3.03 to 3.10 Å, where Sb had 4 Pd at 2.67 Å and 6 Ti at 3.04 to 3.10 Å.", "These energies put the crystal 59 meV per atom above its competing phases of other formulas, so it is taken as level with them, which narrows the chemical potentials' range or fixes them.", "This method can miss carriers that trap themselves on low-spin Co in its oxides, so it may miss one on Pd here, and a shallow level may in truth be deep. At a charge of −1 the extra electrons spread widely from each of the search's usual starting structures that settled in PBEsol, whose conduction band lies too low. So four distorted starting structures were relaxed again at a k-point where that band lies 0.13 eV higher. None gave a settled structure with those electrons localised in the gap. A DX centre isn't ruled out.", "No growth is in equilibrium with so unstable a crystal. Its own atoms' chemical potentials are on average 0.06 eV higher than those that are used, and one element's may be many times that, which would shift the formation energies, but not the levels."], "on_the_method": {"known_error": "Twenty donors' levels were 0.15 eV from measured ones on average, but the seven deeper than 0.1 eV were 0.4 off and the worst 1.4; formation energies were 0.5 eV off for Schottky and Frenkel pairs, nearly all in halides, and a like calculation of neutral oxygen vacancies was 0.8 eV off."}}, "run_times": {"this_property": ["Our DFT code, r²SCAN single point (12 atoms, 75 k-points): 6 s on 4 vCPUs (AMD EPYC).", "Our DFT code, HSE06 single point with band energies (12 atoms, 75 k-points, bands at 2 k-points): 3.9 min on 16 vCPUs (Intel Xeon).", "Our DFT code, r²SCAN single point with band energies (12 atoms, 75 k-points, bands at 4 k-points): 15 s on 4 vCPUs (Intel Xeon).", "Our DFT code, r²SCAN DFPT Γ-point phonons, permittivity and Born charges with their ground state (12 atoms, 200 k-points, further k-points of its own for the field's response): 2.5 min on 16 vCPUs (Intel Xeon).", "pydefect, finite-size charge corrections, 9 runs: 2 s each on 4 vCPUs (AMD EPYC), summing to 18 s.", "Its runs, timed or not, include those on the perfect crystal, and any on an element, but not those behind its hull of competing phases."]}}